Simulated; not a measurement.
{"material": "amorphous Al₄₈Si₂₄B₁₉Zr₉ oxide", "family": "silicate glasses and oxynitrides", "design": {"base": "Al", "second": "Si", "second_percent": 24, "third": "B", "third_percent": 19, "fourth": "Zr", "fourth_percent": 9, "nitrogen": 0}, "nominal_atomic_percent": {"Al": 18.01, "B": 7.13, "O": 62.48, "Si": 9.01, "Zr": 3.38}, "method": "One cell of this glass, which learned potentials quenched from the melt and DFT then relaxed. One cell's values scatter about the glass's. Springs kept the hot anions from pairing. So fast a quench leaves more disorder than a real glass has, and the composition may really crystallise or unmix. VASP then calculated the cells in r²SCAN+rVV10 at one k-point, without spin. A cell counts as relaxed if no force is over 0.15 eV/Å. A learned potential proposes how the ions follow a strain or a field, and directions in which it slides are pinned. That can leave one cell's modulus a fifth too high. The moduli are Voigt's averages, an upper bound. Neighbours are counted within 1.32 times the cation's usual distance to its three nearest anions, and their means are over the cations. The mean bond length averages each kind of bond's median. The formation energy is from the elements' crystals and molecules, whose runs had their own cutoff and k-meshes, with no correction. The electrons' responses are plain r²SCAN's. The spectrum is of independent electrons on a finer mesh, with the empty bands raised by HSE06's shift. Tauc's line is fitted where α is 30,000 to 200,000 per cm, and no gap is given where it ends well below the cells' lowest transitions. The index is at 633 nm, from ε∞ in a finite field, with that spectrum's dispersion.", "check_against_measurements": {"summary": "Against measurements on dense films and bulk glasses of oxides and oxynitrides, this method's mean error, and its root-mean-square error in a change, were: density 1% low and 5% (45 cases); Young's modulus 18% low and 21% (29 cases); index 1% high and 3% (34 cases); dielectric constant κ 3% low and 37% (76 cases); Tauc gap 13% low and 23% (31 cases, and 1 with no value). Over amorphous materials of all sorts, they were 1% high and 2% for 50 bond lengths, and 1% high and 13% for 53 coordination numbers. No formation energy or thermal conductivity was compared.", "properties": {"density": {"bar": "met", "least_change_taken_as_resolved": "12%"}, "Young's modulus": {"bar": "missed, with an error in a change of 21% (23% among films), against a bar of 11% and 64% for predicting no change", "least_change_taken_as_resolved": "26%"}, "refractive index": {"bar": "missed, with an error in a change of 4.1% among films, against a bar of 3.5% and 19% for predicting no change", "least_change_taken_as_resolved": "7%"}, "dielectric constant κ": {"bar": "missed, with an error in a change of 37% (45% among films), against a bar of 15% and 90% for predicting no change", "least_change_taken_as_resolved": "57%"}, "Tauc gap": {"bar": "missed, with an error in a change of 23%, against a bar of 9% and 39% for predicting no change", "least_change_taken_as_resolved": "26%"}, "mean bond length": {"bar": "missed, with an error in a change of 2.7% among films, against a bar of 2% and 22% for predicting no change", "least_change_taken_as_resolved": "4%"}, "mean coordination number": {"bar": "missed, with an error in a change of 13% (15% among films), against a bar of 10% and 69% for predicting no change", "least_change_taken_as_resolved": "17%"}}}, "atoms_in_the_cell": {"Al": 17, "B": 7, "O": 60, "Si": 9, "Zr": 3}, "density_g_per_cm3": 2.807, "youngs_modulus_gpa": 90.766, "mean_coordination": 4.083, "mean_bond_length_angstrom": 1.726, "formation_energy_ev_per_atom": -3.018, "static_dielectric_constant": 6.485, "refractive_index": 1.622, "tauc_gap_ev": 5.517, "bulk_modulus_gpa": 71.947, "shear_modulus_gpa": 35.188, "electronic_dielectric_constant": 2.591, "hse06_gap_between_levels_at_gamma_ev": 5.024, "failures": [], "structure_from_the_learned_potential": {"cubic_cell_side_angstrom": 10.619, "positions_angstrom": {"Al": [[2.454, 7.195, 2.722], [3.437, 0.036, 0.221], [8.299, 4.031, 2.735], [8.255, 4.694, 10.095], [0.421, 9.313, 3.673], [0.675, 9.366, 6.896], [6.204, 0.203, 1.446], [7.333, 1.11, 8.265], [9.794, 3.095, 7.825], [8.43, 8.958, 7.491], [3.858, 5.475, 8.19], [2.208, 2.527, 0.847], [6.382, 1.544, 4.203], [2.992, 8.683, 5.534], [7.538, 8.327, 0.14], [1.205, 4.477, 6.567], [5.793, 9.084, 6.883]], "B": [[10.045, 2.138, 1.026], [9.635, 6.796, 0.492], [8.474, 0.376, 0.118], [2.14, 0.316, 2.737], [3.976, 4.418, 0.834], [3.832, 2.394, 5.096], [9.866, 8.023, 9.175]], "O": [[7.931, 5.655, 2.983], [7.1, 10.211, 7.332], [2.554, 1.874, 5.468], [2.431, 5.404, 7.229], [6.338, 1.715, 0.706], [4.758, 9.965, 1.113], [3.431, 1.741, 7.746], [1.277, 0.278, 7.419], [9.338, 6.595, 5.062], [8.476, 0.53, 9.43], [1.034, 8.117, 2.583], [4.737, 5.495, 0.503], [3.748, 7.672, 1.565], [7.588, 10.011, 0.692], [0.539, 2.322, 0.349], [5.965, 7.714, 0.057], [3.056, 10.293, 3.451], [3.595, 1.73, 10.246], [9.213, 1.048, 1.012], [8.996, 3.406, 9.265], [7.349, 4.082, 0.922], [2.562, 5.495, 2.883], [9.698, 2.981, 2.148], [7.494, 5.784, 8.911], [7.853, 1.009, 4.892], [2.704, 9.517, 9.776], [6.468, 8.133, 3.326], [4.667, 3.487, 1.622], [2.481, 8.455, 7.293], [10.286, 8.25, 7.896], [4.709, 9.26, 5.522], [1.247, 4.161, 4.797], [10.496, 7.444, 10.194], [3.628, 7.055, 9.419], [3.383, 7.712, 4.134], [0.828, 0.47, 3.198], [3.814, 3.643, 4.48], [4.316, 3.953, 8.877], [9.345, 9.183, 3.748], [0.992, 2.872, 7.452], [9.489, 9.992, 6.477], [10.401, 1.506, 5.43], [5.004, 1.78, 5.236], [9.508, 5.488, 0.433], [7.531, 5.146, 6.317], [6.841, 2.896, 3.041], [8.639, 1.851, 7.197], [1.259, 9.099, 5.256], [1.93, 2.953, 2.734], [8.753, 7.613, 1.211], [4.838, 9.077, 8.302], [2.728, 4.159, 0.467], [5.852, 1.823, 8.658], [5.261, 6.105, 7.381], [2.398, 0.768, 1.456], [8.514, 8.433, 9.262], [5.96, 0.221, 3.157], [9.141, 3.879, 4.424], [7.166, 7.748, 6.981], [10.023, 4.601, 6.757]], "Si": [[3.371, 8.588, 8.669], [2.023, 1.607, 7.022], [8.963, 5.123, 5.534], [2.512, 4.169, 3.691], [6.854, 6.12, 7.46], [4.363, 2.362, 8.898], [4.533, 7.058, 0.275], [9.025, 0.848, 5.921], [6.219, 3.078, 1.496]], "Zr": [[0.206, 2.517, 3.839], [4.753, 9.045, 3.22], [8.337, 7.514, 3.423]]}}, "structure_relaxed_by_dft": {"cubic_cell_side_angstrom": 10.613, "positions_angstrom": {"Al": [[2.429, 7.191, 2.719], [3.434, 0.045, 0.213], [8.292, 4.011, 2.748], [8.257, 4.682, 10.089], [0.402, 9.318, 3.674], [0.68, 9.367, 6.892], [6.199, 0.193, 1.438], [7.338, 1.116, 8.254], [9.787, 3.091, 7.825], [8.43, 8.951, 7.499], [3.85, 5.483, 8.189], [2.205, 2.524, 0.86], [6.376, 1.533, 4.2], [2.987, 8.694, 5.52], [7.539, 8.306, 0.148], [1.194, 4.485, 6.57], [5.795, 9.077, 6.883]], "B": [[10.036, 2.132, 1.025], [9.666, 6.79, 0.486], [8.464, 0.364, 0.118], [2.149, 0.32, 2.747], [3.966, 4.416, 0.832], [3.827, 2.393, 5.095], [9.883, 8.013, 9.173]], "O": [[7.956, 5.645, 2.977], [7.098, 10.205, 7.331], [2.541, 1.875, 5.461], [2.419, 5.41, 7.24], [6.341, 1.706, 0.697], [4.751, 9.954, 1.101], [3.432, 1.77, 7.729], [1.277, 0.282, 7.432], [9.354, 6.591, 5.058], [8.467, 0.515, 9.42], [0.991, 8.094, 2.595], [4.723, 5.504, 0.522], [3.719, 7.68, 1.558], [7.582, 9.99, 0.695], [0.543, 2.3, 0.352], [5.959, 7.712, 0.054], [3.056, 10.287, 3.475], [3.6, 1.733, 10.232], [9.196, 1.045, 1.014], [8.991, 3.378, 9.274], [7.354, 4.076, 0.925], [2.554, 5.494, 2.873], [9.69, 2.979, 2.149], [7.497, 5.768, 8.901], [7.855, 1.012, 4.878], [2.691, 9.52, 9.768], [6.471, 8.118, 3.264], [4.665, 3.479, 1.613], [2.478, 8.461, 7.278], [10.292, 8.252, 7.892], [4.714, 9.237, 5.518], [1.241, 4.167, 4.801], [10.532, 7.448, 10.189], [3.623, 7.058, 9.411], [3.363, 7.707, 4.126], [0.824, 0.47, 3.188], [3.805, 3.65, 4.489], [4.322, 3.971, 8.89], [9.317, 9.205, 3.768], [0.984, 2.875, 7.443], [9.487, 9.986, 6.484], [10.409, 1.494, 5.431], [5.0, 1.776, 5.23], [9.524, 5.483, 0.406], [7.512, 5.144, 6.3], [6.833, 2.883, 3.04], [8.637, 1.851, 7.186], [1.252, 9.107, 5.248], [1.934, 2.947, 2.739], [8.775, 7.607, 1.207], [4.832, 9.089, 8.298], [2.716, 4.154, 0.466], [5.859, 1.843, 8.64], [5.253, 6.113, 7.384], [2.423, 0.777, 1.467], [8.52, 8.405, 9.266], [5.946, 0.219, 3.148], [9.129, 3.863, 4.436], [7.165, 7.743, 6.983], [10.007, 4.597, 6.761]], "Si": [[3.364, 8.592, 8.66], [2.017, 1.61, 7.019], [8.955, 5.117, 5.533], [2.504, 4.174, 3.693], [6.849, 6.116, 7.454], [4.368, 2.378, 8.888], [4.523, 7.063, 0.277], [9.021, 0.842, 5.913], [6.219, 3.071, 1.49]], "Zr": [[0.201, 2.51, 3.841], [4.751, 9.026, 3.206], [8.353, 7.507, 3.409]]}}, "run_times": ["melt and quench on the learned potential PET-MAD-S 1.6 (with VASP's single points, to correct its pressure), 6 runs (96 to 104 atoms): 4,521 to 5,646 s each on 4 vCPUs (AMD EPYC, Intel Xeon).", "r²SCAN+rVV10 relaxation in VASP, 6 runs (96 to 104 atoms): 215 to 392 s each on 16 vCPUs (AMD EPYC).", "r²SCAN response to a field in VASP, 4 runs (96 to 104 atoms): 619 to 1,438 s each on 16 vCPUs (AMD EPYC, Intel Xeon).", "r²SCAN+rVV10 force constants in VASP, 4 runs (96 to 104 atoms): 421 to 700 s each on 16 vCPUs (AMD EPYC, Intel Xeon).", "r²SCAN+rVV10 elastic constants in VASP, 6 runs (96 to 104 atoms): 573 to 1,155 s each on 16 vCPUs (AMD EPYC, Intel Xeon).", "HSE06 levels in VASP, 4 runs (96 to 104 atoms): 93 to 212 s each on 16 vCPUs (AMD EPYC, Intel Xeon).", "r²SCAN optical spectrum in VASP, 4 runs (96 to 104 atoms): 472 to 835 s each on 16 vCPUs (AMD EPYC, Intel Xeon)."]}